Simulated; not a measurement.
{"formula": "Hf2Fe5GeB2", "space_group": "P4/mbm", "property": "band gap", "method": {"name": "HSE06, without phonons or spin–orbit coupling", "program": "dft", "known_error": "In our tests HSE06 closed several narrow gaps, of up to 0.3 eV, and an optical one of 0.75 eV. A zero can also be false where the real crystal has a lower symmetry."}, "notes": ["The remaining notes are on the crystal's structure and ground state.", "r²SCAN puts the magnetic metals Cr, Fe and Co too low in energy beside many of their compounds, so one that has been made can seem unstable, most of all where that element is among its competing phases.", "r²SCAN can give a metal moments that are too large, or that the real one lacks, and can choose the wrong order."], "caution": "Some of these results are doubtful; see the notes after them.", "values": {"band_gap_eV": 0.0}, "structure": {"cell": {"a": 8.689, "c": 3.084}, "sites": [["Hf", "4g", 0.1789, 0.6789, 0], ["Fe", "2c", 0, 0.5, 0.5], ["Fe", "8j", 0.0634, 0.2221, 0.5], ["Ge", "2a", 0, 0, 0], ["B", "4g", 0.381, 0.881, 0]], "relaxed_in": "r²SCAN", "starting_structure": "a calculated one from the Alexandria database"}, "ground_state": {"method": "r²SCAN", "program": "dft", "energy_above_hull_meV_per_atom": 196, "band_gap_eV": 0.0, "band_gap_with_spin_orbit_eV": 0.0, "magnetic_order": "ferrimagnetic", "kind_of_order_is_decided_in_this_method": false}, "notes_on_the_results": {"notes": ["Neither spin has a gap at the Fermi level in HSE06.", "The moments change markedly in HSE06: one on Fe is 2.53 μB, against 1.71 μB in r²SCAN.", "In a metal a hybrid usually overstates the moments of d electrons, so the larger moment needn't be the right one.", "The remaining notes are on the crystal's structure and ground state.", "The magnetic order is undecided, since the lowest states are too close to rank with confidence.", "In its magnetic order, a distortion strains the crystal by up to 1.2% and shifts atoms by up to 0.09 Å, which is averaged out in the structure that is given."]}, "run_times": {"this_property": ["HSE06 single point with band energies (20 atoms, 108 k-points, bands at 16 k-points, spin-polarised): 2.8 min on 32 vCPUs (AMD EPYC).", "HSE06 single point (20 atoms, 108 k-points, spin-polarised): 2.9 min on 16 vCPUs (AMD EPYC).", "Together these used 2.2 vCPU-hours."]}}